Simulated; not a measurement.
{"formula": "Cu2HgGeTe2S2", "space_group": "Fmm2", "property": "electronic permittivity and Born charges", "method": {"name": "HSE06 perturbation theory, with the ions held, on the structure from r²SCAN", "program": "dft", "known_error": "In our tests of HSE06 on 19 crystals without moments, the electronic permittivity was typically 2% from the measured one, and at worst 35% too low."}, "notes": ["HSE06, or a U, can also open a gap in a crystal that is really a metal, and an insulator's response then doesn't apply to it.", "The indices and the reflectance, at normal incidence, hold well below the gap and above the vibrations, and the polarisability is by Clausius and Mossotti's relation. A single permittivity is a mean over directions, and the single index and the reflectance follow from the mean electronic permittivity. The principal indices are listed lowest first, and the birefringence is their spread.", "Tensors have x along a and y in the plane of a and b, and a Born tensor is that of the atom at its site's listed position, with a row for each direction of the field.", "The structure's stability wasn't tested in HSE06.", "The remaining notes are on the crystal's structure and ground state.", "The ground state's two gaps alone don't show whether spin–orbit coupling has inverted the bands.", "r²SCAN puts Cu's and Ag's filled d levels too high, so such a compound's gap is typically 0.6 to 1.1 eV too narrow, and can close."], "caution": "Some of these results are doubtful; see the notes after them.", "values": {"electronic_permittivity": 10.1, "refractive_index": 3.18, "principal_refractive_indices": [3.025, 3.122, 3.369], "birefringence": 0.344, "reflectance_below_the_gap": 0.271, "electronic_polarisability_Å3_per_formula_unit": 34.7, "electronic_permittivity_tensor": [[9.15, 0, 0], [0, 11.4, 0], [0, 0, 9.75]], "born_charges_e": [{"site": "Cu", "mean": 0.93, "tensor": [[0.89, 0.25, 0], [-0.12, 0.99, 0], [0, 0, 0.9]]}, {"site": "Hg", "mean": 2.78, "tensor": [[3.07, 0, 0], [0, 3.16, 0], [0, 0, 2.11]]}, {"site": "Ge", "mean": 2.71, "tensor": [[2.88, 0, 0], [0, 2.57, 0], [0, 0, 2.69]]}, {"site": "Te", "mean": -1.36, "tensor": [[-0.57, 0, 0], [0, -2.09, 0.37], [0, 0.04, -1.42]]}, {"site": "S", "mean": -2.31, "tensor": [[-3.28, 0, 0.17], [0, -1.77, 0], [-0.01, 0, -1.88]]}]}, "structure": {"cell": {"a": 8.285, "b": 8.332, "c": 11.199}, "sites": [["Cu", "8b", 0.25, 0.25, 0], ["Hg", "4a", 0, 0, 0.2197], ["Ge", "4a", 0, 0, 0.7109], ["Te", "8c", 0, 0.2322, 0.8642], ["S", "8d", 0.2231, 0, 0.5901]], "relaxed_in": "r²SCAN", "starting_structure": "a calculated one from the Open Quantum Materials Database"}, "ground_state": {"method": "r²SCAN", "program": "dft", "energy_above_hull_meV_per_atom": 81, "magnetic_order": "none"}, "notes_on_the_results": {"notes": ["The crystal has no gap in r²SCAN, and a separate run found one of 0.46 eV in HSE06. Band gap in HSE06, with spin–orbit coupling: 0.38 eV, against 0.46 eV without it. With it the least direct gap is 0.50 eV.", "Where the gap without exact exchange is narrow or closed, as it is here, HSE06's electronic permittivity can be far off."]}, "run_times": {"this_property": ["HSE06 single point (8 atoms, 4×4×4 k-mesh): 30 s on 16 vCPUs (AMD EPYC).", "HSE06 DFPT permittivity and Born charges with their ground state (8 atoms, 4×4×4 k-mesh, 10×10×10 non-uniform k-mesh for the field's response in a reduced basis, 2×2×2 k-mesh for the exact exchange in that response): 19 min on 32 vCPUs (AMD EPYC).", "Together these used 10 vCPU-hours."]}}